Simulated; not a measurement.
{"step": "CH2C(C)CH* → CH2CCH* + C*", "face": "Ru(10-11)", "about": "Part of a network of reactions for the thermal atomic layer deposition of Ru on itself. The slab was cut from the crystal at rev-vdW-DF2's lattice (a = 2.711, c = 4.276 Å), and is 6.5 Å thick, with its lowest 50% of atoms held. In rev-vdW-DF2 its surface energy is 10% above that of the lowest face that was tried, (0001). In rev-vdW-DF2's tests of this slab with Cl, CO and an adatom, a finer k-mesh than the energies' moved an energy of adsorption by up to 0.02 eV (1.0%), a wider cell (where the site was the same) by 0.008 eV (0.4%), and more held layers by 0.09 eV (4.8%), where the percentages are of those energies' mean size.", "method": "Plane-wave PAW DFT in our DFT code. rev-vdW-DF2 made the structures and vibrations, from starts that learned potentials proposed, and r²SCAN+rVV10, optB88-vdW and RPBE are single points on those structures. optB88-vdW is close kin to rev-vdW-DF2, so their agreement shows little, and RPBE has no dispersion, so it binds large fragments too weakly. A star marks what is adsorbed. Each fragment is alone in its cell on a clean face, where a film that grows is crowded and rough. Energies are electronic, with no zero-point energy unless they say so. The slab is Ru56, with its lowest 28 atoms held, in a cell of 0.93 nm² by 22.5 Å, with a dipole correction. Its k-mesh is 2×2 shifted for structures and 3×3 for energies, which are extrapolated from a Gaussian smearing of 0.2 eV. Each energy had a search for lower electronic states. rev-vdW-DF2's also tested for a magnet, and the other methods have spin only where it found one. Wavenumbers are with the slab held still, so by the reduced mass the stretch of a bond to one of its atoms is too low, by up to about half where that atom is much the lighter. Reactants and products are each at their lowest found, and apart, from runs that aren't among those timed here. Atoms count as bonded within 1.22 times the sum of their covalent radii plus 0.1 Å, and hollows of different stacking aren't told apart.", "search": "The learned potential PET-MAD began 18 scans and 40 guesses with the bonds half made, and refined the lowest, which it also tried at 24 other places. Another learned potential climbed from 32 copies of the lowest tops. DFT tried 3 of the lowest paths, and a lower one may exist. Moves between sites and conformers are taken to be faster than the step. One calculator jumped between all these structures, which is the likely cause of any warning on its trajectory's energy.", "known_errors": ["Against 15 barriers of small molecules on Ru, Rh, Ir and NiAl, derived from measurements (three are those of functionals that match molecular beams, one of them RPBE), the mean absolute error was 0.41 eV (46% of the mean size) in rev-vdW-DF2, 0.50 (55%) in r²SCAN+rVV10, 0.35 (39%) in optB88-vdW and 0.16 (18%) in RPBE. On average rev-vdW-DF2 put the 7 from the gas 0.56 eV (77%) too low, the 5 splittings on the surface 0.29 eV (31%) too low and the 3 recombinations 0.28 eV (22%) too high. In rev-vdW-DF2, 29 differences between them of over 0.2 eV (0.87 on average) were 58% off, and 86% had the right sign. So rev-vdW-DF2 missed our pass mark (0.2 eV and 25%, with differences under 50% off and 85% right in sign). RPBE met it. Trends between faces are barely tested. No measured case had a halogen, a precursor or a large ligand, or was on Mo or a silicide.", "A random 162 steps were searched again on PET-MAD alone, about three times as hard and from another seed. In rev-vdW-DF2 its top was over 0.1 eV lower (about 14% of a typical barrier) in 24, and that much higher in 11. Only 10 of the lower ones were converged saddles that lead to the products, and those were at most 0.5 eV lower.", "As a test of the program alone, VASP made r²SCAN+rVV10 single points on the same structures for 1099 steps of smaller fragments without spin. Its barriers differed from our DFT code's by a mean 0.004 eV (0.6% of their mean size), and by at most 0.03."], "outcome": "The top is a saddle that was converged on DFT's forces, with a negative curvature along its mode. DFT relaxations from its two sides gave the structures before and after it. Those could stop at 0.05 eV/Å, so either may be a shelf and no true minimum.", "top_above_the_reactants_eV": {"rev-vdW-DF2": 1.17, "r²SCAN+rVV10": 1.2, "optB88-vdW": 1.2, "RPBE": 1.14, "range": "0.06 eV, 5% of their mean size (0.03 eV without RPBE)"}, "reaction_energy_eV": {"rev-vdW-DF2": -0.75, "r²SCAN+rVV10": -0.87, "optB88-vdW": -0.69, "RPBE": -0.66, "range": "0.21 eV, 28% of their mean size (0.18 eV without RPBE)", "signs": "agree"}, "rates": {"about": "By transition-state theory, at kT/h over the highest in free energy of the top and the two sides, with no tunnelling, diffusion or count of equivalent paths. Where two fragments meet, a constant is per site, and is to be multiplied by both coverages. The adsorbate's atoms vibrate harmonically on a rigid slab, with imaginary modes and those under 50 cm⁻¹ raised to that, which understates the entropy of what is loosely bound.", "°C": [200, 300, 400], "forward": {"rev-vdW-DF2_zero_point_change_to_the_top_eV": -0.05, "rev-vdW-DF2_prefactor_over_the_top_at_300_°C_per_s": "1.4e+13", "log10_rate_constant_per_s": {"rev-vdW-DF2": [1.2, 3.3, 4.8], "r²SCAN+rVV10": [0.8, 3.0, 4.6], "optB88-vdW": [0.9, 3.1, 4.6], "RPBE": [1.5, 3.6, 5.1], "range": [0.7, 0.6, 0.5], "range_without_RPBE": [0.4, 0.3, 0.2]}}, "backward": {"rev-vdW-DF2_zero_point_change_to_the_top_eV": 0.02, "rev-vdW-DF2_prefactor_over_the_top_at_300_°C_per_s": "1.1e+13", "log10_rate_constant_per_s": {"rev-vdW-DF2": [-7.8, -4.1, -1.5], "r²SCAN+rVV10": [-9.3, -5.4, -2.6], "optB88-vdW": [-7.4, -3.8, -1.2], "RPBE": [-6.5, -3.0, -0.6], "range": [2.8, 2.4, 2.0], "range_without_RPBE": [1.9, 1.6, 1.4]}}}, "in_rev-vdW-DF2": {"apart": {"CH2C(C)CH*": "C to 4 Ru; C to 1 Ru (×2); C to 2 Ru", "CH2CCH*": "C to 2 Ru (×3)", "C*": "C to 5 Ru"}, "along_the_path": {"before": {"eV_against_the_top_on_the_structures_mesh": -0.76, "parting_C1–C2_Å": 1.48, "bonded": "C to 4 Ru; C to 1 Ru (×2); C to 3 Ru"}, "top": {"eV_against_the_top_on_the_structures_mesh": 0.0, "parting_C1–C2_Å": 1.83, "bonded": "C to 5 Ru; C to 2 Ru (×2); C to 1 Ru"}, "after": {"eV_against_the_top_on_the_structures_mesh": -1.33, "parting_C1–C2_Å": 3.09, "bonded": "C to 5 Ru; C to 2 Ru (×2); C to 1 Ru"}}, "at_the_top": {"bonds_to_the_slab_Å": {"C1–Ru(s)": [2.03, 2.06, 2.07, 2.08, 2.45], "C2–Ru(s)": [2.12, 2.3], "C3–Ru(s)": [2.06, 2.12], "C5–Ru(s)": [2.31]}, "own_bonds_Å": {"C1–C2": 1.83, "C2–C3": 1.42, "C3–H4": 1.1, "C2–C5": 1.4, "C5–H6": 1.09, "C5–H7": 1.09}, "bader_charge_e": -1.04, "bader_charges_e": {"C1": -0.68, "C2": -0.2, "C3": -0.28, "H4": 0.07, "C5": -0.07, "H6": 0.06, "H7": 0.07}, "work_function_eV": {"clean": 5.2, "with_it": 4.7}, "d_band_centre_of_the_bonded_atoms_when_clean_eV": -1.46, "largest_move_of_a_slab_atom_Å": 0.24, "wavenumbers_cm-1": "376i 140 185 275 360 368 435 472 563 584 681 714 841 918 999 1045 1355 1433 3019 3037 3138", "structure_Å": "C1 0.00 0.00 0.49; C2 -1.37 -0.16 1.69; C3 -2.58 0.57 1.51; H4 -3.09 1.03 2.37; C5 -1.07 -1.34 2.39; H6 -1.86 -1.77 3.01; H7 -0.04 -1.63 2.60; Ru(s) -0.20 -0.01 -1.96; Ru(s) 1.38 -1.35 -0.23; Ru(s) 1.38 1.37 -0.24; Ru(s) -1.31 -1.57 0.10; Ru(s) -1.30 1.52 0.12; Ru(s) -3.50 0.02 -0.25"}}, "run_times": ["a search for a fragment's poses with the learned potential PET-MAD (63 atoms): 309 s on 16 vCPUs (Intel Xeon).", "a search for a step's saddles with the learned potential PET-MAD (63 atoms): 314 s on 16 vCPUs (Intel Xeon).", "rev-vdW-DF2 search for a saddle and its ends in our DFT code, with the learned potential PET-MAD choosing the steps (63 atoms): 1,881 s on 16 vCPUs (Intel Xeon).", "rev-vdW-DF2 relaxation of a slab in our DFT code (56 atoms): 27 s on 16 vCPUs (AMD EPYC).", "rev-vdW-DF2 single point on a slab in our DFT code, with a search for lower electronic states, 3 runs (56 to 63 atoms): 19 to 279 s each on 16 vCPUs (AMD EPYC).", "r²SCAN+rVV10 single point on a slab in our DFT code, with a search for lower electronic states, 2 runs (56 to 63 atoms): 134 to 499 s each on 16 vCPUs (AMD EPYC).", "optB88-vdW single point on a slab in our DFT code, with a search for lower electronic states, 2 runs (56 to 63 atoms): 45 to 130 s each on 16 vCPUs (AMD EPYC, Intel Xeon).", "RPBE single point on a slab in our DFT code, with a search for lower electronic states, 2 runs (56 to 63 atoms): 34 to 65 s each on 16 vCPUs (AMD EPYC, Intel Xeon).", "searches for saddles and their ends with a learned potential, and not DFT (63 atoms): 31 s on one shared H100.", "rev-vdW-DF2 force constants of an adsorbate by finite differences in our DFT code, 2 runs (63 atoms): 302 to 617 s each on 16 vCPUs (Intel Xeon)."]}